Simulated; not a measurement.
{"formula": "GaSiS3", "space_group": "P-31m", "property": "band gap under pressure", "method": {"name": "r²SCAN+rVV10, from cells of slightly less and more volume with the shape and atoms relaxed, at 0 K", "program": "dft", "known_error": "In our tests of r²SCAN on nine mostly stiff crystals without moments, the gap's dE/d ln V was on average 1.0 eV from the measured one and its dE/dP 7 meV per GPa, though a soft crystal's error per GPa can be many times that."}, "notes": ["Its molecules, chains or layers are only weakly bound to one another, so the modulus, and any slope per GPa, is rough.", "The remaining notes are on the crystal's structure and ground state.", "The gap in r²SCAN+rVV10 is typically 20 to 30% too narrow, by our tests."], "caution": "Some of these results are doubtful; see the notes after them.", "structure": {"cell": {"a": 5.981, "c": 6.436}, "sites": [["Ga", "2c", "1/3", "2/3", 0], ["Si", "2e", 0, 0, 0.173], ["S", "6k", 0.3483, 0, 0.2448]], "relaxed_in": "r²SCAN+rVV10", "starting_structure": "a guess, made by putting other elements into a structure that a learned potential had relaxed, and scaling its cell"}, "values": {"gap_slope_with_pressure_meV_per_GPa": -90.0, "gap_slope_with_log_volume_eV": 2.57, "least_direct_gap_slope_with_log_volume_eV": 0.11, "hydrostatic_bulk_modulus_GPa": 28.6}, "ground_state": {"method": "r²SCAN+rVV10", "program": "dft", "energy_above_hull_meV_per_atom": 107, "band_gap_eV": 1.65, "magnetic_order": "none"}, "notes_on_the_results": {"notes": ["With 2% less and more volume (steps of 0.02 in ln V), and the shape and atoms relaxed, the pressure changes by +0.64 and −0.50 GPa, which is a bulk modulus of 28.6 GPa. Each 1% of volume changes a by 0.11% and c by 0.79%.", "The r²SCAN+rVV10 gap changes by −54 meV when squeezed and by +49 meV when stretched, so dE/d ln V is 2.57 eV and dE/dP is −90.0 meV per GPa.", "The least direct gap changes by −3 meV when squeezed and by +1 meV when stretched, so its dE/d ln V is 0.11 eV and its dE/dP is −3.7 meV per GPa. The two sides differ, so that slope is rough.", "A slope of under 1 eV in the volume is within the method's error, so even its sign is unsure."]}, "run_times": {"this_property": ["r²SCAN+rVV10 relaxation in a fixed cell, 5 runs (10 atoms, 294 k-points): from 6 s (1 step) to 10 s (5 steps) on 16 vCPUs (AMD EPYC), summing to 45 s.", "r²SCAN+rVV10 single point with band energies, 3 runs (10 atoms, 4×4×4 k-mesh): from 4 s to 10 s (both of those: bands at 42 k-points) on 4 vCPUs (AMD EPYC), summing to 18 s.", "Together these used 13 vCPU-minutes."]}}